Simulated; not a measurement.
{"material": "amorphous InGaZnO₄", "defect": "B in place of Ga", "method": "These results are calculated by density functional theory, in the hybrid HSE06 unless a key names another functional. The film is modelled by 6 periodic cells, with no surface, which were chosen from 8 for a low energy and a wide gap. First the learned potential PET-MAD-S 1.6 quenched them from the melt at about 60 K/ps, with springs to keep hot anions from pairing. r²SCAN then aged each by keeping whichever of over 100 local disturbances lowered it, and r²SCAN+rVV10 relaxed it to zero stress. Plain r²SCAN then relaxed its atoms once more. Each site is a random Ga atom of a cell. The film only relaxes about the defect, and isn't melted or annealed with it, so an impurity that was there during growth may be bonded otherwise. Our plane-wave PAW DFT code relaxed each charge at fixed volume and spin, first in r²SCAN (500 eV) from distorted starts and from the neighbouring charges' structures, and then in HSE06 (450 eV) from the best of those, at the k-point (¼, ¼, ¼), with Γ too for the band edges. Spin–orbit coupling and zero-point motion are left out. Charged cells have Kumagai and Oba's correction, and vertical levels that of Gake et al., both in our own code, with the film's dielectric constants from perturbation theory in r²SCAN, at Γ in one to three of its cells.", "known_error": "In our tests, mostly on vacancies, H and main-group guests in oxides and nitrides, a site's thermodynamic level in HSE06 moved by 0.05 eV in VASP at the same structures (root mean square), by 0.2 in a cell four times as large, and by 0.2 with 60% more starts, which moved a mean of six sites by 0.1. Most hardly moved, and a few by 1 eV or more. Those starts moved HSE06's vertical levels by 0.4 eV, and formation energies in both HSE06 and r²SCAN by 0.2, apart from two sites in Si₃N₄. Where we compared them, HSE06's gaps of such cells lay from about 1.5 eV under measured ones (SiO₂ and AlN) to about 1 over (Nb₂O₅), so whether a level near an edge is in a real film's gap isn't settled.", "check_against_measurements": "In HSE06, eleven vertical levels in amorphous oxides were 0.9 eV from measured absorption, photoemission and detrapping energies (root mean square), which misses our bar of 0.6, though an absorption also has the attraction that these leave out. The error in a change was 1.2 eV, against 2.1 for predicting none. HSE06's thermodynamic levels in two silicate glasses failed against redox potentials in melts: under 80% of pairs were in order, and changes were worse than predicting none. A melt compensates each charge and these cells don't, and the errors follow the defect's charge, by about 1 eV for each unit.", "definitions": "A level is the Fermi level at which two relaxed charges are equal in energy, whatever barrier lies between them. A vertical level keeps the atoms of its first charge, and has no attraction between electron and hole. Each method's edges are its own highest filled and lowest empty levels of the same cell with nothing added. They can be tail states, and they and the film's own traps can lie on the miscoordinated atoms that a fast quench leaves. U is the level at which a charge gains an electron less that at which it loses one. It is given only at sites where every carrier is on or beside the defect, and the spin on the B changes in both steps with no bond between anions made or broken, so its mean needn't be the difference of the mean levels. A carrier counts as spread if under about half of it lies in a sphere of 15 atoms' volume. So small a cell can't hold a shallow, hydrogen-like state. A state with no unpaired electron is spin-restricted. Each method has its own state of each charge, which is the lowest that it found, except that one with a spread carrier has to be 0.7 eV lower to count, and one with a carrier trapped elsewhere 0.5 eV. Charges that weren't tried can be lower, as the film itself can trap further carriers. A bond is any contact within 0.45 Å of the covalent radii's sum that no third atom bridges at over 80°. Formation energies have the Fermi level at the method's own valence edge, and exchange atoms with α-rhombohedral B and α-Ga. They leave out what the glass itself gained, where undoing the defect shows a gain. If the B held all the change, its formal valence would be the charge plus 3. An atom's spin or share is that in its Voronoi cell.", "charges_tried": ["+1", "0", "−1"], "site": "6 of 6", "place_angstrom": [2.85, 0.72, 4.8], "bonds_of_the_Ga_that_was_there_in_r2scan": "O at 1.82, O at 1.86, O at 1.91, O at 2.01, O at 2.17 Å", "the_host_cells_atoms_by_number_of_bonds_in_r2scan": {"Ga": {"4": 10, "5": 4, "6": 1}, "In": {"5": 8, "6": 7}, "O": {"3": 29, "4": 31}, "Zn": {"3": 1, "4": 10, "5": 4}}, "structure_before_relaxing_made_from_the_r2scan_host": {"lattice_angstrom": [[10.852, 0.009, 0.116], [0.005, 11.096, 0.023], [0.115, 0.02, 10.898]], "positions_angstrom": {"Ga1": [1.98, 8.16, 0.97], "Ga2": [5.51, 4.21, 3.62], "Ga3": [10.78, 1.68, 2.45], "Ga4": [3.16, 4.22, 8.77], "Ga5": [7.01, 8.14, 6.9], "Ga6": [9.15, 3.21, 10.74], "Ga7": [-0.01, 5.17, 2.72], "Ga8": [3.76, 7.09, 9.47], "Ga9": [5.55, 5.18, 7.57], "Ga10": [4.86, 7.73, 2.02], "Ga11": [4.9, 6.99, 5.09], "Ga12": [1.64, 10.48, 9.37], "Ga13": [3.97, 1.52, 7.95], "Ga14": [0.06, 2.41, 5.04], "In15": [0.74, 5.44, 10.12], "In16": [9.33, 0.13, 10.84], "In17": [3.83, 9.48, 6.91], "In18": [6.89, 8.58, 10.39], "In19": [1.81, 6.89, 6.87], "In20": [9.7, 8.4, 8.48], "In21": [9.42, 7.43, 0.89], "In22": [0.25, 2.29, 8.01], "In23": [10.63, 9.72, 3.07], "In24": [7.03, 9.74, 2.78], "In25": [8.84, 0.07, 5.67], "In26": [7.78, 1.88, 2.81], "In27": [2.65, 11.22, 1.82], "In28": [6.36, 1.34, 10.68], "In29": [6.59, 5.05, 0.94], "O30": [7.24, 0.03, 4.24], "O31": [2.4, 2.44, 8.46], "O32": [6.36, 2.83, 1.26], "O33": [9.89, 6.07, 4.13], "O34": [5.69, 9.21, 1.35], "O35": [6.45, 10.56, 9.72], "O36": [4.61, 5.48, 9.2], "O37": [4.25, 0.77, 0.54], "O38": [7.52, 0.29, 1.38], "O39": [4.84, 8.38, 10.06], "O40": [3.23, 7.75, 5.34], "O41": [2.32, 6.85, 10.66], "O42": [8.4, 1.73, 9.76], "O43": [2.53, 4.11, 10.57], "O44": [-0.14, 0.96, 6.41], "O45": [4.26, 1.05, 6.19], "O46": [8.71, 8.5, 2.8], "O47": [10.74, 3.49, 9.83], "O48": [7.59, 7.55, 8.59], "O49": [2.96, 8.03, 8.11], "O50": [9.97, 6.67, 9.68], "O51": [7.92, 4.44, 10.33], "O52": [2.38, 10.36, 5.8], "O53": [7.41, 1.24, 6.77], "O54": [4.79, 6.08, 1.21], "O55": [9.07, 9.21, 10.45], "O56": [1.63, 5.49, 5.31], "O57": [1.62, 2.02, 1.53], "O58": [10.26, 9.62, 5.09], "O59": [10.41, 0.04, 1.59], "O60": [4.02, 0.57, 3.37], "O61": [1.85, 5.41, 2.53], "O62": [0.33, 8.14, 1.71], "O63": [2.05, 2.44, 4.96], "O64": [2.31, 9.88, 11.06], "O65": [9.35, 2.55, 1.52], "O66": [4.03, 3.65, 2.54], "O67": [5.84, 9.59, 6.77], "O68": [3.09, 8.12, 2.42], "O69": [3.36, 10.88, 8.65], "O70": [6.24, 2.58, 4.07], "O71": [5.53, 6.85, 6.8], "O72": [7.85, 7.39, 5.49], "O73": [10.42, 3.55, 6.54], "O74": [10.58, 7.14, 6.85], "O75": [5.79, 7.75, 3.66], "O76": [4.19, 3.95, 7.16], "O77": [1.3, 11.23, 3.43], "O78": [8.48, 9.68, 7.24], "O79": [10.24, 5.44, 1.14], "O80": [9.61, 1.44, 4.08], "O81": [7.25, 4.56, 7.67], "O82": [7.41, 6.98, 0.69], "O83": [0.5, 0.83, 9.68], "O84": [4.46, 5.23, 4.71], "O85": [0.61, 9.52, 8.22], "O86": [7.01, 5.08, 3.0], "O87": [1.76, 5.32, 8.25], "O88": [5.48, 2.07, 8.86], "O89": [0.21, 3.41, 3.37], "Zn90": [6.93, 10.81, 7.91], "Zn91": [4.45, 10.25, 10.31], "Zn92": [3.23, 5.01, 1.14], "Zn93": [7.74, 6.73, 3.68], "Zn94": [10.51, 5.32, 5.87], "Zn95": [1.59, 2.38, 10.54], "Zn96": [7.19, 2.69, 8.01], "Zn97": [9.67, 7.8, 5.23], "Zn98": [2.2, 3.36, 3.05], "Zn99": [2.99, 4.13, 5.66], "Zn100": [5.96, 1.13, 5.34], "Zn101": [0.63, 10.22, 6.4], "Zn102": [4.82, 1.91, 2.2], "Zn103": [8.26, 5.74, 8.96], "Zn104": [2.43, 6.71, 3.83], "B105": [2.85, 0.72, 4.8]}}, "gap_in_hse06_ev": 2.77, "gap_in_r2scan_ev": 1.54, "levels": [{"charges": "+1/0", "above_valence_edge_in_hse06_ev": 0.85, "below_conduction_edge_in_hse06_ev": 1.91, "above_valence_edge_in_r2scan_ev": 0.04, "notes_on_hse06": ["Here a carrier lies mainly on the film's atoms beyond the defect's first neighbours at charge +1, in a trap that the film has anyway or that the defect made."]}, {"charges": "0/−1", "above_valence_edge_in_hse06_ev": null, "below_conduction_edge_in_hse06_ev": null, "notes_on_hse06": ["Here there is no value, as a carrier is spread over the cell at charge −1."]}], "states_in_hse06": [{"charge": "+1", "unpaired_electrons": 1, "carriers": "some trapped elsewhere in the film", "lowest_of_the_charges_tried_at_fermi_levels": "below 0.85 eV", "formation_energy_in_r2scan_ev": -0.74, "correction_included_in_hse06_ev": 0.05, "bonds_of_the_added_B": "O at 1.47, O at 1.48, O at 1.50, O at 1.57 Å", "atoms_with_most_spin": [{"atom": "O77", "spin": 0.84, "from_the_added_atom_angstrom": 2.9, "bonds": "In at 2.09, In at 2.13 Å"}], "other_minima": [{"uncorrected_energy_over_this_in_hse06_ev": 0.68, "unpaired_electrons": 1, "carriers": "on or beside the defect"}], "unpaired_electrons_tried_in_either_method": [1], "starts": {"HSE06": 3, "r²SCAN": 16}, "largest_force_ev_per_angstrom": 0.039, "relaxed_positions_of_atoms_that_moved_over_0.15_angstrom": {"Ga1": [1.94, 8.24, 0.83], "Ga12": [1.63, 10.47, 9.22], "In17": [3.76, 9.53, 6.76], "In21": [9.39, 7.33, 0.77], "In23": [10.43, 9.52, 2.98], "In27": [2.89, 10.87, 2.03], "O37": [4.36, 0.64, 0.8], "O45": [4.25, 1.25, 6.08], "O46": [8.62, 8.39, 2.73], "O52": [2.57, 10.78, 5.55], "O56": [1.71, 5.42, 5.49], "O57": [1.65, 1.71, 1.6], "O59": [10.29, 0.05, 1.72], "O60": [3.73, 0.87, 3.71], "O61": [1.83, 5.81, 2.49], "O62": [0.26, 8.19, 1.46], "O63": [2.19, 2.17, 5.1], "O64": [2.32, 9.93, 10.86], "O68": [3.14, 8.66, 2.17], "O69": [3.36, 10.92, 8.49], "O77": [1.23, 10.78, 3.29], "O85": [0.69, 9.51, 7.96], "O89": [0.48, 3.38, 3.39], "Zn92": [3.16, 5.04, 1.28], "Zn93": [7.57, 6.8, 3.65], "Zn98": [2.38, 2.8, 3.14], "Zn101": [0.8, 10.32, 6.14], "Zn104": [2.34, 6.61, 4.05], "B105": [3.17, 0.95, 5.08]}}, {"charge": "0", "unpaired_electrons": 0, "lowest_of_the_charges_tried_at_fermi_levels": "above 0.85 eV", "formation_energy_in_r2scan_ev": -0.7, "bonds_of_the_added_B": "O at 1.46, O at 1.48, O at 1.49, O at 1.56 Å", "unpaired_electrons_tried_in_either_method": [0], "starts": {"HSE06": 1, "r²SCAN": 8}, "largest_force_ev_per_angstrom": 0.008, "relaxed_positions_of_atoms_that_moved_over_0.15_angstrom": {"Ga1": [1.93, 8.27, 0.81], "Ga3": [10.8, 1.49, 2.41], "Ga10": [4.78, 7.86, 1.96], "Ga11": [4.75, 7.0, 5.11], "Ga12": [1.6, 10.36, 9.17], "In16": [9.29, 0.09, 10.68], "In19": [1.65, 7.04, 7.14], "In21": [9.36, 7.29, 0.78], "In23": [10.42, 9.55, 2.85], "In27": [2.8, 10.92, 2.1], "O33": [10.04, 5.97, 4.2], "O34": [5.87, 9.19, 1.38], "O37": [4.34, 0.61, 0.85], "O39": [4.78, 8.39, 10.27], "O40": [3.1, 7.88, 5.33], "O44": [-0.03, 0.86, 6.28], "O45": [4.36, 1.4, 6.1], "O46": [8.61, 8.38, 2.66], "O49": [3.25, 7.93, 8.02], "O52": [2.75, 10.89, 5.66], "O56": [1.7, 5.51, 5.62], "O57": [1.66, 1.74, 1.53], "O58": [10.25, 9.51, 4.93], "O59": [10.19, -0.01, 1.51], "O60": [3.77, 0.92, 3.73], "O61": [1.82, 5.78, 2.55], "O62": [0.26, 8.13, 1.45], "O63": [2.27, 2.23, 5.13], "O64": [2.28, 9.96, 10.86], "O68": [3.11, 8.71, 2.17], "O72": [7.81, 7.57, 5.35], "O73": [10.53, 3.44, 6.56], "O74": [10.45, 7.01, 6.89], "O75": [5.58, 7.76, 3.67], "O77": [1.09, 10.94, 3.29], "O82": [7.38, 6.89, 0.49], "O83": [0.36, 0.63, 9.46], "O85": [0.81, 9.12, 8.1], "O89": [0.51, 3.35, 3.42], "Zn92": [3.15, 5.06, 1.31], "Zn93": [7.48, 6.86, 3.62], "Zn98": [2.38, 2.82, 3.13], "Zn100": [6.13, 1.25, 5.36], "Zn101": [0.98, 10.54, 5.24], "Zn104": [2.25, 6.62, 4.12], "B105": [3.29, 1.05, 5.13]}}, {"charge": "−1", "unpaired_electrons": 1, "carriers": "some spread over the cell", "bonds_of_the_added_B": "O at 1.46, O at 1.48, O at 1.49, O at 1.56 Å", "atoms_with_most_spin": [{"atom": "In22", "spin": 0.03, "from_the_added_atom_angstrom": 4.3, "bonds": "O at 2.09, O at 2.13, O at 2.16, O at 2.19, O at 2.21 Å"}], "other_minima": [{"uncorrected_energy_over_this_in_hse06_ev": 0.1, "unpaired_electrons": 1}], "unpaired_electrons_tried_in_either_method": [1], "starts": {"HSE06": 3, "r²SCAN": 16}, "largest_force_ev_per_angstrom": 0.035, "relaxed_positions_of_atoms_that_moved_over_0.15_angstrom": {"Ga1": [1.93, 8.27, 0.82], "Ga3": [10.8, 1.49, 2.41], "Ga10": [4.78, 7.86, 1.97], "Ga11": [4.75, 7.01, 5.11], "Ga12": [1.6, 10.36, 9.17], "In16": [9.29, 0.09, 10.68], "In19": [1.64, 7.05, 7.14], "In21": [9.35, 7.29, 0.78], "In23": [10.42, 9.55, 2.86], "In27": [2.79, 10.92, 2.11], "O33": [10.02, 5.96, 4.2], "O34": [5.86, 9.19, 1.37], "O37": [4.33, 0.61, 0.86], "O39": [4.77, 8.38, 10.27], "O40": [3.1, 7.89, 5.33], "O44": [-0.03, 0.85, 6.28], "O45": [4.36, 1.4, 6.1], "O46": [8.6, 8.38, 2.66], "O49": [3.25, 7.93, 8.02], "O52": [2.75, 10.9, 5.67], "O56": [1.69, 5.51, 5.61], "O57": [1.66, 1.73, 1.53], "O58": [10.25, 9.5, 4.94], "O59": [10.2, -0.02, 1.51], "O60": [3.76, 0.93, 3.74], "O61": [1.82, 5.78, 2.55], "O62": [0.26, 8.12, 1.45], "O63": [2.27, 2.24, 5.14], "O64": [2.28, 9.95, 10.87], "O68": [3.1, 8.7, 2.19], "O72": [7.82, 7.55, 5.36], "O73": [10.52, 3.44, 6.56], "O74": [10.44, 7.01, 6.9], "O75": [5.58, 7.77, 3.67], "O77": [1.09, 10.94, 3.3], "O82": [7.37, 6.89, 0.49], "O83": [0.37, 0.64, 9.47], "O85": [0.81, 9.13, 8.1], "O89": [0.51, 3.36, 3.42], "Zn92": [3.15, 5.05, 1.32], "Zn93": [7.48, 6.86, 3.62], "Zn98": [2.38, 2.81, 3.13], "Zn100": [6.13, 1.26, 5.37], "Zn101": [0.98, 10.53, 5.25], "Zn104": [2.24, 6.64, 4.12], "B105": [3.29, 1.06, 5.13]}}]}